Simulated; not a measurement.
{"formula": "Ta5Nb2Co6", "space_group": "R-3m", "property": "electric field gradients and quadrupole couplings", "method": {"name": "r²SCAN", "program": "dft", "known_error": "In our tests on 74 crystals, none a known magnet or with a U, 83 quadrupole couplings lay typically 10% from the measured ones, but small ones can be far off, and in four salts with nearly degenerate d orbitals Fe's Mössbauer splittings were mostly 1.6 to 3 times too large."}, "notes": ["The gradients are for atoms at rest. Vzz is the tensor's principal value of largest size. A coupling is the size of eQVzz/h, for the isotope's tabulated quadrupole moment Q (Stone, IAEA, INDC(NDS)-0833, 2021). A site's number counts its element's sites in the structure's order.", "Spin–orbit coupling is left out, which can move the gradients at and beside Ta. In our tests it moved some heavy elements' by next to nothing, and Bi's in Bi₂Se₃ by over half.", "The remaining notes are on the crystal's structure and ground state.", "r²SCAN puts the magnetic metals Cr, Fe and Co too low in energy beside many of their compounds, so one that has been made can seem unstable, most of all where that element is among its competing phases."], "caution": "Some of these results are doubtful; see the notes after them.", "values": {"sites": {"Ta1": {"Vzz_1e21_V_per_m2": -0.93, "asymmetry": 0.17, "isotope": "181Ta", "quadrupole_coupling_size_MHz": 71.3, "highest_NQR_line_MHz": 15.2}, "Ta2": {"Vzz_1e21_V_per_m2": -13.2, "asymmetry": 0.0, "isotope": "181Ta", "quadrupole_coupling_size_MHz": 1009, "highest_NQR_line_MHz": 216}, "Ta3": {"Vzz_1e21_V_per_m2": 3.36, "asymmetry": 0.32, "isotope": "181Ta", "quadrupole_coupling_size_MHz": 258, "highest_NQR_line_MHz": 54.6}, "Nb": {"Vzz_1e21_V_per_m2": 13.4, "asymmetry": 0.01, "Vzz_axis": "along c (along its bonds to Nb and Ta)", "isotope": "93Nb", "quadrupole_coupling_size_MHz": 104, "highest_NQR_line_MHz": 17.3}, "Co": {"Vzz_1e21_V_per_m2": 1.39, "asymmetry": 0.9, "isotope": "59Co", "quadrupole_coupling_size_MHz": 14.1, "highest_NQR_line_MHz": 2.77}}}, "structure": {"cell": {"a": 4.965, "c": 25.887}, "sites": [["Ta", "3a", 0, 0, 0], ["Ta", "6c", 0, 0, 0.1656], ["Ta", "6c", 0, 0, 0.3464], ["Nb", "6c", 0, 0, 0.451], ["Co", "18h", 0.1618, 0.8382, 0.7446]], "relaxed_in": "r²SCAN", "starting_structure": "a calculated one from the Open Quantum Materials Database"}, "ground_state": {"method": "r²SCAN", "program": "dft", "energy_above_hull_meV_per_atom": 47, "magnetic_order": "antiferromagnetic", "kind_of_order_is_decided_in_this_method": false}, "notes_on_the_results": {"notes": ["By Löwdin's projections, Nb's d orbitals hold 4.46 electrons, and dxy + dx²−y² − (dxz + dyz)/2 − dz² is −0.22, with z along the axis of Vzz. These counts move charge from anions to cations, so they compare only between sites with like neighbours, and to about 0.03 electron. A positive imbalance makes Vzz more positive, but uneven p orbitals, which aren't counted, often outweigh it.", "At Ta1, Ta2, Ta3 and Co, a coarser mesh of k-points may change the gradient by up to a quarter, or by 0.04 × 10²¹ V/m² where it is small.", "The gradients are those of the magnetic state, whose order, uneven filling of the orbitals or slight distortion can give a site a gradient or an asymmetry that the structure's symmetry forbids. Where it makes a site's atoms differ, the largest is given. Vzz runs from −1.36 to +1.39 at Co. An NQR line leaves out the hyperfine field of that order, which would split it.", "Where the asymmetry is near 1, Vzz's sign and axis say little.", "The remaining notes are on the crystal's structure and ground state.", "The magnetic order is undecided, since the lowest states are too close to rank with confidence. DFT often gives a metal weak moments that the real one lacks, so this one's may not be real.", "In its magnetic order, a distortion strains the crystal by up to 0.2%, which is averaged out in the structure that is given."]}, "run_times": {"this_property": ["r²SCAN single point with electric field gradients, 2 runs (26 atoms, spin-polarised): 2.2 min (144 k-points) and 5.4 min (280 k-points) on 16 vCPUs (AMD EPYC).", "r²SCAN single point (26 atoms, 250 k-points, spin-polarised): 6.4 min on 16 vCPUs (AMD EPYC).", "Together these used 3.7 vCPU-hours."]}}